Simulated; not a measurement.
{"formula": "SmPO4", "space_group": "P6_422", "property": "Bader charges", "method": {"name": "r²SCAN, with Bader's analysis of the density", "program": "our DFT code", "known_error": "In our tests on ten compounds of lanthanides with 4f in the core, our DFT code's charge on the lanthanide was 0.03 to 0.08 e higher than VASP's, and no other element's differed by more."}, "notes": ["A Bader charge is not an oxidation state: in a salt it's usually smaller, and in an alloy it also counts how the atoms share the space.", "Our own script averages the atoms' charges, and gives any maximum of the density on a bond between two like atoms of a non-metal or metalloid to those atoms.", "The remaining notes are on the crystal's structure and ground state.", "A real form can lie above another if it is made at high pressure or temperature. DFT can also misrank two forms, as r²SCAN puts rutile above anatase, and hcp Co above bcc.", "Sm is calculated as trivalent, with its 4f electrons held in the core, so their moment and levels are left out. Its PAW file is pslibrary's, regenerated with an added f projector that was set by agreement with VASP.", "Sm's empty 4f level may really lie below the conduction band, and narrow the gap.", "The gap in r²SCAN is usually too narrow, unless a real 4f level lies inside it."], "structure": {"cell": {"a": 7.033, "c": 6.299}, "sites": [["Sm", "3c", 0.5, 0, 0], ["P", "3d", 0.5, 0, 0.5], ["O", "12k", 0.1382, 0.4454, 0.6832]], "relaxed_in": "r²SCAN", "starting_structure": "a measured one from the Crystallography Open Database"}, "values": {"mean_charges_e": {"Sm": 2.34, "P": 3.88, "O": -1.56}, "mean_basin_volumes_Å3": {"Sm": 15.5, "P": 2.8, "O": 15.9}}, "ground_state": {"method": "r²SCAN", "program": "our DFT code", "energy_above_hull_meV_per_atom": 28, "magnetic_order_without_4f_moments": "none"}, "notes_on_the_results": {"notes": ["The basins leave out 9% of the cell, where the density is under 0.001 electrons per bohr³.", "The remaining notes are on the crystal's structure and ground state.", "The crystal's relaxation began in space group P3_121 with 18 atoms in the primitive cell, and ended within 0.03 Å of the higher symmetry of space group P6_422.", "The crystal lies 28 meV per atom above another structure of this formula, a measured one (COD 9001651) in space group P2_1/c."]}, "run_times": {"this_property": ["Our DFT code, r²SCAN single point with Bader charges (18 atoms, 162 k-points): 37 s on 4 vCPUs (AMD EPYC)."]}}